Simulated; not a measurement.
{"formula": "Fe3Pt5", "space_group": "Cmmm", "property": "relaxed structure and formation energy", "method": {"name": "r²SCAN", "program": "our DFT code", "known_error": "On magnetic metals in our tests, it missed measured formation enthalpies by 0.08 eV per atom and volumes by 2% on average. Its competing phases and elements may have used one too. Put on one zero, their energies agreed within 0.13 meV per atom in nine of ten, but about one magnetic run in fifty ended in another state."}, "notes": ["A learned potential took the relaxation's first steps, and DFT finished it. No distortion of lower symmetry was looked for, except any that an order of spins or orbitals brings, so the crystal may be unstable against one.", "The values with spin–orbit coupling rest on a further run, with no atom moved and the spins started along c. All the others leave it out. In our tests on six compounds, our DFT code and VASP differed by 0.01 eV per atom on average in the coupling's effect on the formation energy.", "The hull is built from a list of measured and predicted phases of these elements, in the same method. Most of those were relaxed by a learned potential and then loosely by DFT, which in a few left the potential's cell as it was.", "In our tests the cohesive energies of 22 transition metals missed by 0.4 eV per atom on average, and a compound carries its elements' errors in proportion.", "The states at the Fermi level are averaged over about 0.1 eV.", "A label such as Fe1 counts that element's sites, in the structure's order.", "The formation energy is relative to ferromagnetic bcc Fe and fcc Pt.", "Our list of phases has no other structure of this formula, so none was compared.", "r²SCAN puts the magnetic metals Cr, Fe and Co too low in energy beside many of their compounds, so one that has been made can seem unstable, most of all where that element is among its competing phases. In our tests, the formation energies of CoSb, Co₂P, Zr₂Co, HfCo₂, FeGe, FeSi and Cr₃Si lay about 0.1 to 0.2 eV per atom above measured ones, but those of Pt's alloys with Cr or Fe (CrPt₃, FePt, FePt₃ and Fe₃Pt) lay about as far below.", "r²SCAN can give a metal moments that are too large, or that the real one lacks, and can choose the wrong order."], "structure": {"cell": {"a": 7.648, "b": 7.756, "c": 3.862}, "sites": [["Fe", "2a", 0, 0, 0], ["Fe", "4j", 0, 0.2541, 0.5], ["Pt", "2b", 0.5, 0, 0], ["Pt", "4e", 0.25, 0.25, 0], ["Pt", "4h", 0.235, 0, 0.5]], "relaxed_in": "r²SCAN", "before_relaxation": {"source": "a calculated one from the Alexandria database", "space_group": "Cmmm", "cell": {"a": 7.713, "b": 7.813, "c": 3.867}, "sites": [["Fe", "2a", 0, 0, 0], ["Fe", "4j", 0, 0.2507, 0.5], ["Pt", "2b", 0.5, 0, 0], ["Pt", "4e", 0.25, 0.25, 0], ["Pt", "4h", 0.2361, 0, 0.5]]}}, "values": {"formation_energy_eV_per_atom": -0.318, "energy_above_hull_meV_per_atom": 1, "cohesive_energy_eV_per_atom": 5.62, "band_gap_eV": 0.0, "states_at_fermi_level_per_eV_per_atom": 0.42, "unenhanced_sommerfeld_coefficient_mJ_per_K2_per_mol_of_atoms": 0.99, "density_g_per_cm3": 16.57, "volume_Å3_per_atom": 14.32, "magnetic_order": "antiferromagnetic", "kind_of_order_is_decided_in_this_method": true, "net_moment_μB_per_formula_unit": 0.0, "formation_energy_with_spin_orbit_eV_per_atom": -0.299, "band_gap_with_spin_orbit_eV": 0.0, "states_at_fermi_level_with_spin_orbit_per_eV_per_atom": 0.46, "dimensions_of_bonding": 3, "is_polar": false, "nearest_neighbours_Å": {"Fe–Pt": 2.64}, "neighbours": {"Fe1": "8 Pt (4 at 2.64 and 4 at 2.72 Å) and 4 Fe at 2.76 Å [cuboctahedron]", "Fe2": "10 Pt at 2.67 to 2.78 Å and 2 Fe at 2.76 Å [cuboctahedron]", "Pt1": "4 Fe at 2.71 Å and 8 Pt (4 at 2.72 and 4 at 2.80 Å) [cuboctahedron]", "Pt2": "6 Fe at 2.72 Å and 6 Pt (2 at 2.72 and 4 at 2.74 Å) [cuboctahedron]", "Pt3": "6 Fe (2 at 2.64, 2 at 2.67 and 2 at 2.78 Å) and 6 Pt (4 at 2.74 and 2 at 2.80 Å) [cuboctahedron]"}, "lowest_mixture_of_other_formulas": [{"formula": "FePt", "space_group": "P4/mmm", "share_of_atoms": 0.5, "formation_energy_eV_per_atom": -0.341, "structure_is_from": "the Materials Project"}, {"formula": "FePt3", "space_group": "Pm-3m", "share_of_atoms": 0.5, "formation_energy_eV_per_atom": -0.297, "structure_is_from": "the Materials Project"}], "energy_above_that_mixture_meV_per_atom": 1}, "notes_on_the_results": {"notes": ["The relaxed crystal is itself among the listed phases, one from Alexandria."]}, "run_times": {"relaxation_and_ground_state": ["The learned potential PET-OMat, first guess at the structure, which DFT may not use (8 atoms): 7 s on 4 vCPUs (AMD EPYC).", "Our DFT code, r²SCAN single point, 7 runs (8 atoms): from 7 s (72 k-points, spin-polarised) to 27 s (350 k-points, spin-polarised, light settings) on 4 vCPUs (AMD EPYC), summing to 2.0 min.", "Our DFT code, r²SCAN single point, 16 runs (spin-polarised): from 13 s (16 atoms, 192 k-points, light settings) to 35 s (16 atoms, 448 k-points) on 16 vCPUs (AMD EPYC), summing to 5.3 min.", "Our DFT code, r²SCAN relaxation, 8 runs (spin-polarised): from 10 s (8 atoms, 320 k-points, 6 steps) to 41 s (16 atoms, 448 k-points, 4 steps) on 16 vCPUs, summing to 3.1 min.", "Our DFT code, r²SCAN single point (8 atoms, 350 k-points, spin-polarised, light settings): 32 s on 4 vCPUs (AMD EPYC).", "Our DFT code, r²SCAN single point with band energies (16 atoms, 448 k-points, bands at 271 k-points, spin-polarised): 63 s on 16 vCPUs (AMD EPYC).", "Our DFT code, r²SCAN single point with density of states (16 atoms, 96 k-points, 768-point k-mesh for the density of states, spin-polarised): 35 s on 16 vCPUs (AMD EPYC).", "Our DFT code, r²SCAN+SOC single point with density of states (16 atoms, 96 k-points, 768-point k-mesh for the density of states): 13 min on 16 vCPUs (AMD EPYC).", "Together these used 6.4 vCPU-hours."]}}